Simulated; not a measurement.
{"formula": "Rb2MoO2S2", "space_group": "C2/c", "property": "effective masses", "method": {"name": "r²SCAN+rVV10 without spin–orbit coupling or phonons, as the bare bands' conductivity masses, averaged over each edge's carriers at 300 K", "program": "The DFT code and BoltzTraP2 26.3.1", "known_error": "In our tests against HSE06 with spin–orbit coupling, r²SCAN's mean masses were 8% off for the electrons of 12 semiconductors and 13% off for the holes of nine, which were mostly too light."}, "notes": ["A carrier's mass is the harmonic mean over directions.", "The distance to the next band is the least at one k-point, among the states within 0.1 eV of the edge.", "Values are capped at 50 mₑ. A heavier mass is only rough, and the interpolation's noise can make it far too light.", "Coordinates of k are in the reciprocal axes of the conventional cell.", "The remaining notes are on the crystal's structure and ground state.", "The gap in r²SCAN+rVV10 is typically 20 to 30% too narrow, by our tests."], "values": {"electron_mass_mₑ": 1.5, "electron_masses_by_direction_mₑ": {"along c": 0.83, "along b": 1.3, "normal to the bc plane": "over 50"}, "electron_density_of_states_mass_mₑ": 4.0, "effective_density_of_conduction_states_at_300_K_per_cm3": 2e+20, "conduction_bottom_at": "near k = (0.04, 0.54, 0)", "distance_to_the_next_conduction_band_eV": 0.35, "hole_mass_mₑ": 1.9, "hole_masses_by_direction_mₑ": {"along c": 1.2, "along b": 1.3, "normal to the bc plane": "over 50"}, "hole_density_of_states_mass_mₑ": 4.2, "effective_density_of_valence_states_at_300_K_per_cm3": 2.1e+20, "valence_top_at": "Γ", "distance_to_the_next_valence_band_eV": 0.4}, "structure": {"cell": {"a": 11.172, "b": 7.351, "c": 9.553, "beta": 118.86}, "sites": [["Rb", "8f", 0.2008, 0.0574, 0.3362], ["Mo", "4e", 0, 0.578, 0.25], ["O", "8f", 0.1474, 0.4446, 0.3231], ["S", "8f", 0.0139, 0.2442, 0.9453]], "relaxed_in": "r²SCAN+rVV10", "starting_structure": "a calculated one from the Materials Project"}, "ground_state": {"method": "r²SCAN+rVV10", "program": "dft", "energy_above_hull_meV_per_atom": 0, "magnetic_order": "none"}, "notes_on_the_results": {"notes": ["The conduction band comes within 0.02 eV of its bottom at the zone-boundary point k = (0.5, 0.5, 0) too.", "Electrons, whose edge lies at a point near k = (0.04, 0.54, 0): 0.83 mₑ along c, 1.33 along b and 91 normal to the bc plane, with a harmonic mean of 1.53. Their band comes within 0.02 eV of that edge at the zone-boundary point k = (0.5, 0.5, 0). Their density-of-states mass, with all bands and valleys, is 4.04 mₑ. At the edge's own wavevector, the next band lies 0.49 eV higher. Among the states within 0.1 eV of the edge, that vertical distance falls to about 0.35 eV.", "Holes, whose edge lies at Γ: 1.20 mₑ along c, 1.33 along b and 790 normal to the bc plane, with a harmonic mean of 1.89. Their density-of-states mass, with all bands and valleys, is 4.16 mₑ. At the edge's own wavevector, the next band lies 0.63 eV lower. Among the states within 0.1 eV of the edge, that vertical distance falls to about 0.40 eV."]}, "run_times": {"this_property": ["r²SCAN+rVV10 single point with band energies, 5 runs (14 atoms, 36 k-points): from 10 s (bands at 47 k-points) to 27 s (bands at 320 k-points) on 16 vCPUs (AMD EPYC), summing to 88 s.", "r²SCAN+rVV10 single point with band energies (14 atoms, 36 k-points, bands at 1 k-point): 10 s on 4 vCPUs (AMD EPYC).", "BoltzTraP2, band interpolation and Boltzmann transport (14 atoms, 5 bands, 560 irreducible k-points): 6 s on 4 vCPUs (AMD EPYC).", "Together these used 25 vCPU-minutes."]}}